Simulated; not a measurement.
{"formula": "Ca2Mg2GeSi", "space_group": "P4mm", "property": "point defect", "of": {"defect": "Li on Mg's site"}, "method": {"name": "r²SCAN supercell at one k-point, searched from several starting structures in PBEsol, corrected for its size, and set against HSE06's band edges", "program": "VASP 6.6.1, with our DFT code for the band edges and the permittivity, and pydefect 0.10.1 for the correction", "known_error": "Twenty-four acceptors' levels were 0.26 eV from measured ones on average, and mostly too deep; formation energies were 0.5 eV off for Schottky and Frenkel pairs, nearly all in halides, and a like calculation of neutral oxygen vacancies was 0.8 eV off."}, "notes": ["Only the nearest neighbours are listed, so longer bonds may be left out."], "caution": "Some of these results are doubtful; see the notes after them.", "values": {"host_band_gap_eV": 0.5, "stable_charges": [0, -1], "transition_levels": [{"charges": "0/-1", "above_valence_band_eV": 0.01, "below_conduction_band_eV": 0.48, "kind": "shallow acceptor"}], "formation_energy_with_fermi_level_at_valence_band_top_eV": {"0": 0.1, "-1": 0.11}, "formation_energy_with_fermi_level_in_mid_gap_eV": -0.13, "growth_for_these_energies": {"favours_the_defect": "most", "chemical_potentials_from_elements_at_0_K_eV": {"Li": -0.19, "Mg": -0.29}, "in_equilibrium_with": ["the phases into which the crystal would decompose, in its place", "solid CaMgGe from the Materials Project", "solid CaMgSi from the Materials Project", "solid CaSi from the Materials Project", "solid Li₂CaGe from OQMD"]}}, "structure": {"cell": {"a": 4.391, "c": 7.295}, "sites": [["Ca", "1a", 0, 0, 0], ["Ca", "1b", 0.5, 0.5, 0.3086], ["Mg", "2c", 0.5, 0, 0.6554], ["Ge", "1a", 0, 0, 0.4214], ["Si", "1b", 0.5, 0.5, 0.8853]], "relaxed_in": "r²SCAN", "starting_structure": "a calculated one from the Open Quantum Materials Database"}, "ground_state": {"method": "r²SCAN", "program": "our DFT code", "energy_above_hull_meV_per_atom": 24, "magnetic_order": "none"}, "notes_on_the_results": {"notes": ["Charges from +1 to −1 were calculated, in a supercell of 48 atoms whose images lie 11.4 Å apart. There, at one mean-value k-point, away from Γ, VASP relaxed seven defect structures with PBEsol, and then, with r²SCAN, the best at each charge that the defect held. A relaxation stops, often at its first step in the second functional, once it is predicted to gain under 4 meV more in the first or 8 meV in the second, and that gain is counted. One that runs out of steps may have up to 50 meV left. The size correction (after Kumagai and Oba) uses a static permittivity of 23 to 27 by axis, from our DFT code's perturbation theory with r²SCAN. That functional gives this crystal a direct gap of only 0.32 eV, so the permittivity is a rough one, from a coarse k-mesh that avoids the points of high symmetry.", "Aligned by the mean electrostatic potential, HSE06's valence-band top lies 0.16 eV below r²SCAN's, and its conduction-band bottom 0.06 eV above r²SCAN's, whose gap is 0.28 eV with the supercell's settings. Unless it is said below, a deep level stays put while those edges move, so its depth changes by that edge's shift.", "The level (0/−1) is shallow: no deeper state of its hole was found by a search that began in PBEsol, and a hydrogen-like model with a calculated band mass of 0.52 free-electron masses binds it by roughly 0.011 eV.", "At a charge of −1, it has 2 Si at 2.76 to 2.79 Å, 2 Ge at 2.80 Å, 4 Mg at 3.05 to 3.08 Å and 4 Ca at 3.27 to 3.31 Å, where Mg had 2 Si at 2.76 Å, 2 Ge at 2.78 Å, 4 Mg at 3.10 Å and 4 Ca at 3.34 Å.", "These energies put the crystal 24 meV per atom above its competing phases of other formulas, which is within the functional's error, so it is taken as level with them, which narrows the chemical potentials' range or fixes them.", "With the Fermi level less than 0.38 eV below the conduction-band bottom its energy is below zero, so it would form until it had pushed the Fermi level back.", "The remaining notes are on the crystal's structure and ground state.", "In r²SCAN, a gap as narrow as this crystal's is often half the real one, or less."]}, "run_times": {"this_property": ["Our DFT code, r²SCAN single point (6 atoms, 64 k-points): 7 s on 4 vCPUs (Intel Xeon).", "Our DFT code, HSE06 single point with band energies, 6 runs (6 atoms, 108 k-points): from 31 s (bands at 4 k-points) to 97 s (bands at 6 k-points) on 16 vCPUs, summing to 6.1 min.", "Our DFT code, r²SCAN single point with band energies (6 atoms, 128 k-points, bands at 4 k-points): 9 s on 4 vCPUs (Intel Xeon).", "Our DFT code, r²SCAN DFPT permittivity and Born charges with their ground state (6 atoms, 75 k-points): 3.2 min on 4 vCPUs (Intel Xeon).", "Our DFT code, r²SCAN DFPT Γ-point phonons with their ground state (6 atoms, 75 k-points): 10 min on 4 vCPUs (Intel Xeon).", "pydefect, finite-size charge corrections, 6 runs: 2 s each on 4 vCPUs (AMD EPYC), summing to 12 s.", "Its runs, timed or not, include those on the perfect crystal, and any on an element, but not those behind its hull of competing phases."]}}